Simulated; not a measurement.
{"formula": "Sr2Ag2TeSeF2", "space_group": "P4mm", "property": "phonon spectrum", "method": {"name": "harmonic phonons by finite displacements in r²SCAN", "program": "The DFT code for the forces and phonopy 4.13 for the interpolation, with our own scripts for the force constants and sums", "known_error": "In our tests of r²SCAN on insulators without moments, the highest optical frequency at Γ, without any longitudinal shift, was typically 1.3% from the measured one (91 crystals) and the entropy at 298 K 1.2% (62), with nine in ten within about 6 and 4%, but one soft polar mode was 30% too low."}, "notes": ["The force constants are from frozen waves at 8 distinct wavevectors, on a superlattice that is at least 12 Å across.", "The LO–TO splitting is from Born charges and ε∞ found by perturbation theory with r²SCAN.", "The optical frequencies at Γ are without the shift of the longitudinal modes.", "The sums over the modes are given whether or not the crystal survives to each temperature, and leave out anharmonicity and thermal expansion.", "An instability between the calculated wavevectors could be missed, as could a weak one to a uniform strain.", "The Debye temperature is that of a Debye spectrum with the same mean frequency, and can lie far from the usual one, which rests on the sound waves.", "The dispersion's lines are in the reciprocal axes of the conventional cell, and run from Γ up to the wave that doubles the primitive cell. A point with * is interpolated, which is least sure for the lowest branches, and can make a real mode imaginary. At ζ = 0 the longitudinal modes have their shift for that direction.", "The values leave out spin–orbit coupling.", "The remaining notes are on the crystal's structure and ground state.", "r²SCAN puts Cu's and Ag's filled d levels too high, so such a compound's gap is typically 0.6 to 1.1 eV too narrow, and can close.", "With spin–orbit coupling a gap in r²SCAN is usually too narrow, so it needn't be nearer the real one than the gap without."], "structure": {"cell": {"a": 4.245, "c": 9.521}, "sites": [["Ag", "2c", 0.5, 0, 0], ["Sr", "1a", 0, 0, 0.3356], ["Sr", "1b", 0.5, 0.5, 0.6172], ["Te", "1a", 0, 0, 0.794], ["Se", "1b", 0.5, 0.5, 0.1902], ["F", "2c", 0.5, 0, 0.4791]], "relaxed_in": "r²SCAN", "starting_structure": "a calculated one from the Open Quantum Materials Database"}, "values": {"has_imaginary_modes": false, "highest_frequency_cm-1": 352, "optical_frequencies_at_gamma_cm-1": [47, 47, 66, 66, 70, 84, 96, 96, 108, 108, 123, 127, 127, 134, 164, 215, 215, 222, 272, 272, 275], "highest_longitudinal_frequency_at_gamma_cm-1": 352, "frequencies_at_zone_boundary_cm-1": {"A": [30, 50, 51, 51, 63, 74, 95, 99, 107, 107, 127, 127, 132, 140, 140, 147, 167, 167, 182, 209, 229, 229, 291, 308], "M": [30, 50, 51, 51, 63, 74, 97, 100, 109, 109, 126, 126, 131, 138, 138, 147, 168, 168, 182, 209, 229, 229, 291, 309], "Z": [30, 30, 38, 38, 47, 67, 70, 74, 74, 82, 82, 118, 118, 122, 122, 137, 150, 170, 215, 215, 222, 272, 272, 352], "X": [47, 50, 54, 56, 65, 69, 87, 90, 92, 96, 97, 106, 124, 126, 139, 142, 162, 164, 232, 233, 236, 254, 261, 276], "R": [52, 54, 54, 56, 64, 69, 77, 84, 90, 96, 98, 107, 122, 130, 139, 146, 161, 164, 232, 232, 235, 254, 262, 278]}, "dispersion_cm-1": {"(ζ, 0, 0)": {"ζ = 0": [0, 0, 0, 47, 49, 66, 66, 70, 84, 96, 106, 108, 122, 123, 127, 130, 134, 164, 215, 223, 253, 272, 275, 276], "ζ = 1/8*": [18, 23, 34, 52, 55, 66, 67, 70, 82, 96, 107, 112, 120, 125, 125, 135, 139, 158, 216, 223, 254, 268, 270, 277], "ζ = 1/4*": [34, 42, 47, 61, 63, 68, 68, 78, 82, 97, 107, 117, 118, 126, 129, 145, 147, 151, 221, 224, 249, 264, 266, 277], "ζ = 3/8*": [45, 49, 50, 62, 63, 71, 76, 80, 96, 96, 106, 108, 120, 125, 138, 141, 158, 160, 228, 228, 242, 259, 262, 277], "ζ = 1/2": [47, 50, 54, 56, 65, 69, 87, 90, 92, 96, 97, 106, 124, 126, 139, 142, 162, 164, 232, 233, 236, 254, 261, 276]}, "(ζ, ζ, 0)": {"ζ = 0": [0, 0, 0, 47, 49, 66, 66, 70, 84, 96, 106, 108, 122, 123, 127, 130, 134, 164, 215, 223, 253, 272, 275, 276], "ζ = 1/8*": [27, 31, 43, 53, 63, 64, 68, 70, 81, 103, 113, 114, 118, 123, 132, 133, 142, 154, 212, 224, 256, 264, 267, 282], "ζ = 1/4": [36, 50, 55, 56, 65, 66, 77, 84, 96, 114, 115, 121, 124, 128, 135, 144, 146, 155, 203, 226, 242, 246, 276, 293], "ζ = 3/8*": [35, 50, 51, 56, 61, 72, 86, 99, 102, 112, 122, 128, 131, 134, 139, 146, 161, 161, 190, 218, 228, 236, 287, 304], "ζ = 1/2": [30, 50, 51, 51, 63, 74, 97, 100, 109, 109, 126, 126, 131, 138, 138, 147, 168, 168, 182, 209, 229, 229, 291, 309]}, "(0, 0, ζ)": {"ζ = 0": [0, 0, 0, 47, 47, 66, 66, 70, 89, 96, 96, 108, 108, 127, 127, 129, 154, 169, 215, 215, 223, 272, 272, 352], "ζ = 1/8*": [10, 10, 14, 46, 46, 67, 67, 70, 87, 94, 94, 110, 110, 127, 127, 130, 153, 169, 215, 215, 222, 272, 272, 352], "ζ = 1/4*": [18, 18, 28, 44, 44, 69, 69, 70, 80, 89, 89, 113, 113, 125, 125, 133, 152, 169, 215, 215, 222, 272, 272, 352], "ζ = 3/8*": [26, 26, 41, 41, 41, 70, 72, 72, 72, 85, 85, 116, 116, 124, 124, 136, 150, 170, 215, 215, 222, 272, 272, 352], "ζ = 1/2": [30, 30, 38, 38, 47, 67, 70, 74, 74, 82, 82, 118, 118, 122, 122, 137, 150, 170, 215, 215, 222, 272, 272, 352]}}, "density_of_states": {"bin_width_cm-1": 20, "percent_of_modes": [0, 4, 13, 13, 9, 10, 14, 10, 3, 1, 3, 8, 4, 5, 4, 1, 0, 0]}, "mean_frequency_cm-1": 135, "mean_frequency_by_element_cm-1": {"Ag": 71, "Sr": 120, "Te": 101, "Se": 122, "F": 238}, "debye_temperature_of_the_mean_frequency_K": 259, "widest_gap_cm-1": 12, "branch_groups": [{"branches": 18, "range_cm-1": [0, 170], "kinetic_energy_percent": {"Ag": 33, "Sr": 31, "Te": 17, "Se": 16}}, {"branches": 6, "range_cm-1": [182, 352], "kinetic_energy_percent": {"F": 93}}], "zero_point_energy_meV_per_atom": 25.1, "vibrational_free_energy_meV_per_atom": {"50 K": 24, "100 K": 18, "200 K": -7, "298 K": -44, "600 K": -199, "1000 K": -465}, "vibrational_entropy_J_per_K_mol_atoms": {"50 K": 6.6, "100 K": 16.6, "200 K": 31.0, "298 K": 40.3, "600 K": 57.3, "1000 K": 69.9}, "isochoric_heat_capacity_J_per_K_mol_atoms": {"50 K": 10.6, "100 K": 18.1, "200 K": 22.7, "298 K": 23.9, "600 K": 24.7, "1000 K": 24.8}, "isochoric_specific_heat_at_298_K_J_per_g_K": 0.3, "mean_on_site_force_constant_N_per_m": {"Ag": 38, "Sr": 86, "Te": 87, "Se": 75, "F": 66}, "rms_displacement_along_one_axis_at_298_K_Å": {"Ag": 0.148, "Sr": 0.101, "Te": 0.103, "Se": 0.104, "F": 0.108}, "rms_displacement_along_one_axis_at_0_K_Å": {"Ag": 0.051, "Sr": 0.043, "Te": 0.04, "Se": 0.045, "F": 0.064}, "rms_displacement_by_axis_at_298_K_Å": {"Ag": {"c": 0.143, "perpendicular to c": 0.15}, "Sr": {"c": 0.11, "perpendicular to c": 0.096}, "Te": {"c": 0.107, "perpendicular to c": 0.101}, "Se": {"c": 0.106, "perpendicular to c": 0.103}, "F": {"c": 0.113, "perpendicular to c": 0.106}}}, "ground_state": {"method": "r²SCAN", "program": "dft", "energy_above_hull_meV_per_atom": 17, "magnetic_order": "none"}, "notes_on_the_results": {"notes": ["The zone's boundary is listed only where a wave doubles the cell. The softest mode there has 100% of its kinetic energy on Ag, and moves the atoms mostly perpendicular to c. Ag moves furthest."]}, "run_times": {"this_property": ["r²SCAN single point, 13 runs (8 atoms, 128 k-points): 13 to 23 s each on 4 vCPUs (AMD EPYC), summing to 4.6 min.", "r²SCAN single point, 44 runs: from 12 s (16 atoms, 64 k-points) to 43 s (32 atoms, 32 k-points) on 16 vCPUs (AMD EPYC), summing to 16 min.", "r²SCAN DFPT permittivity and Born charges with their ground state (8 atoms, 100 k-points, further k-points of its own for the field's response): 83 s on 4 vCPUs (AMD EPYC).", "phonopy, phonon spectrum and thermal properties from given force constants (8 atoms): 2 s on 4 vCPUs (AMD EPYC).", "phonopy, phonon density of states from given force constants (8 atoms): 2 s on 4 vCPUs (AMD EPYC).", "phonopy, phonon dispersion from given force constants (8 atoms): 2 s on 4 vCPUs (AMD EPYC).", "Together these used 4.6 vCPU-hours."]}}